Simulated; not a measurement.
{"film": "amorphous In–Zn oxide (In:Zn = 2:1)", "defect": "one added H", "method": "Plane-wave PAW DFT in VASP 6.6.1, with the potentials In_d, Ga_d_GW, Zn, O and H, at 450 eV, in a periodic amorphous cell of about 72 metal atoms, made self-consistent at the one k-point (¼, ¼, ¼). Each run begins with a rough one in PBEsol, which in a charged cell gives a BRMIX warning, as it starts from neutral atoms. Every run is a single point at a structure that r²SCAN relaxed in our DFT code, in a cell that a learned potential had quenched. A defect's structure is a minimum from a search about one site. It needn't be the lowest there, nor its charge the stable one. The cell has one defect for about 100 O, and a uniform background cancels any charge. Its O are matched to the perfect film's by the least movement, which also names any vacant site, and a distance from the defect is from the nearest of that site and its H. r²SCAN and LAK are meta-GGAs, and HSE06 is a screened hybrid. A shift is a core electron's binding energy, as XPS sees it, less its element's mean in the perfect cell. An initial-state shift has no hole, and is that of the depth of r²SCAN's 1s level, for the metals too. A shift with the hole comes from the cost in total energy of taking an electron from one atom's O 1s, In 3d, Ga 2p or Zn 2p shell and out of the cell, while the valence electrons relax, without spin, and the atoms and the other core electrons are held. That cost less the 1s level's depth is set against its mean over eight O, or two atoms of that metal, drawn at random from the perfect cell, and the difference is added to the initial-state shift. A defect's cell is aligned with the perfect one on the levels of the half of the atoms that lie furthest from the defect. The atoms described are any hydroxyl's O, the nearest metal to any H on metal and, where electrons are trapped, the nearby metal or pair of metals whose spheres gain most s electrons in r²SCAN. Beside an H, those must also match the metals that hold the electrons in our DFT code. If that leaves no O or no metal, the most changed one is added, which is that within 4 Å whose 1s level the defect moves most, up or down. In, Ga and Zn count as bonded to O within 2.65, 2.35 and 2.5 Å, and to H within 2.45, 2.2 and 2.25, and H to O within 1.3.", "film's_making": "The film is modelled by 8 cubic, periodic and stoichiometric cells of 168 atoms, with no surface and no hydrogen of their own. A learned potential cooled each from a melt, at 30 K/ps from 1,900 to 700 K, at no pressure. Most compositions were cooled more slowly, but those like this one then tend to crystallise. r²SCAN relaxed the cells to zero pressure, though a cube keeps a shear stress of about 1 GPa, and aged them: it put a vacancy (neutral, and +2) or a proton at each O, or a hydride beside each metal atom, relaxed, undid that and relaxed again, and kept any form that was over 0.04 eV lower with no O–O or metal–metal bond. A wider search can still find lower ones. A sputtered or ALD film isn't made so, and its structure may differ.", "known_errors": "An initial-state shift can have the wrong sign beside a defect: in our first 450 or so defects, r²SCAN's hole added 0.4 to 1.0 eV at a hydroxyl, and took 0.3 to 1.0 eV from a metal with trapped electrons, 0.2 ± 0.1 from a hydride's metal and 0.1 ± 0.2 from an O beside a vacancy. Beside a charged defect that was alone, with no free carriers, the shifts would be roughly 0.2 eV higher for each positive charge and lower for each negative one, which can be 100% of them, and that isn't added. The few drawn atoms leave the zero of the shifts with a hole unsure by about 0.04 eV, or 8% of a shift of 0.5 eV. In five defects' cells, a cutoff of 600 eV or four k-points moved r²SCAN's shifts by at most 0.01 eV, or 2% of their mean size. Between gases, such shifts were within about 5% of those of PySCF with all electrons, though each metal had only two or three gases. No larger cell was tried, and no second code has repeated a film.", "lab_check": "Against hydroxyls' measured O 1s shifts in eight crystalline hydroxides and oxyhydroxides, r²SCAN's were 14% (0.16 eV) off on average, mostly too small, which passes our bar of 25%. LAK's and HSE06's were 12% off. In amorphous InGaZnO₄, ZnGa₂O₄ and ZnAl₂O₄, seven separations of O 1s from a metal's line, less the same in that metal's own oxide, were 92% (0.23 eV) off in r²SCAN, which misses that bar, though the sources themselves scatter by 0.1 to 0.3 eV. The shifts of metal–metal bonds in GaSe and InSe had the right sign and were 33% too small, but are too few for a test. No shift at a vacancy or a hydride was checked.", "series": "XPS shifts: added H atoms in amorphous In–Zn oxide (In:Zn = 2:1)", "cell": {"name": "cell 6, site 77", "atoms_with_no_defect": "In48 Zn24 O96", "side_Å": 13.01, "film's_density_g/cm³": 6.48}, "charge": "−1", "hydrogen_is": "H on metal", "atoms_within_4_Å_of_the_defect_or_described_below,_by_their_numbers_in_this_cell,_xyz_in_Å": "H 168: 0.00 0.00 0.00; Zn 71: 0.50 -1.58 -0.52; In 41: -1.43 1.08 -0.46; O 77: -1.00 -1.73 -1.74; O 113: 2.25 1.40 -0.83; Zn 49: 1.68 0.33 -2.26; O 85: -0.65 0.10 2.77; Zn 51: 1.25 2.68 0.21; O 131: -0.40 2.87 -0.78; O 96: 2.41 -0.55 1.96; O 126: 1.77 -1.65 -2.14; O 148: -3.22 -0.04 -0.39; O 100: 1.59 -2.91 0.36; O 143: 0.99 2.51 2.10; Zn 69: 3.37 0.43 0.48; O 102: -1.73 -2.54 1.56; Zn 67: 1.28 -2.35 2.19; O 76: -2.41 2.30 1.07; O 141: 0.20 0.34 -3.53; O 119: -2.30 1.25 -2.47; In 40: 1.33 0.67 3.38; In 45: -1.18 2.24 2.84; Zn 52: -1.27 -1.62 3.25; In 19: -3.39 -1.84 0.60", "about_this_form": ["This form came from a search for H on metal, which usually isn't the lowest at this charge: in r²SCAN a hydroxyl beside a metal–metal bond is often lower.", "The film doesn't go back once this defect is undone, so its changes include a lasting rearrangement."], "atoms": [{"line": "O 1s of atom 102", "is": "the most changed O within 4 Å", "neighbours_(and_how_many_O_each_metal_has)": "Zn at 1.94 Å (4 O), Zn at 1.98 Å (4 O), In at 2.04 Å (5 O)", "from_the_defect_Å": 3.44, "in_the_perfect_film": "Zn at 2.01 Å (4 O), Zn at 2.05 Å (4 O), In at 2.08 Å (5 O), Zn at 2.11 Å (4 O)", "moved_from_there_Å": 0.16, "initial-state_shift_in_r²SCAN_eV": -0.1, "of_which_the_change_from_the_perfect_film_eV": -0.62, "shift_with_the_hole_eV": {"r²SCAN": -0.1, "LAK": -0.1, "HSE06": -0.11}}, {"line": "Zn 2p of atom 71", "is": "the nearest metal to an H on metal", "neighbours": "O at 1.93, 1.94 and 2.06 Å; H at 1.74 Å; nearest metal Zn at 2.85 Å", "from_the_defect_Å": 1.74, "in_the_perfect_film": "O at 1.87, 1.98, 2.08 and 2.11 Å; nearest metal Zn at 2.71 Å", "moved_from_there_Å": 0.98, "initial-state_shift_in_r²SCAN_eV": 0.73, "of_which_the_change_from_the_perfect_film_eV": 0.48, "shift_with_the_hole_eV": {"r²SCAN": 0.43, "LAK": 0.42, "HSE06": 0.44}}], "other_atoms_within_4_Å": {"columns": "the atom (and its neighbours), its distance from the defect in Å, its initial-state shift in r²SCAN, and the change in that from the perfect film, in eV", "rows": ["In 41 (4 O and 1 H, was 5 O) 1.85 0.37 0.28", "O 77 (In3Zn, was InZn2) 2.65 -0.46 -0.18", "O 113 (InZn3) 2.78 -0.26 0.08", "Zn 49 (4 O, was 5 O) 2.84 -0.06 0.43", "O 85 (In2Zn) 2.85 -0.61 -0.21", "Zn 51 (4 O) 2.97 -0.38 -0.08", "O 131 (In2Zn, was In2Zn2) 3.00 -0.28 -0.42", "O 96 (In2Zn2) 3.16 0.03 0.00", "O 126 (InZn3, was In2Zn2) 3.23 0.03 0.08", "O 148 (In4) 3.24 0.20 -0.03", "O 100 (In2Zn2) 3.34 0.12 0.35", "O 143 (In3Zn) 3.42 -0.20 -0.08", "Zn 69 (4 O) 3.43 -0.15 0.05", "Zn 67 (4 O) 3.46 0.49 -0.04", "O 76 (In4) 3.50 0.35 -0.22", "O 141 (InZn3) 3.56 -0.20 0.10", "O 119 (In3Zn) 3.60 0.11 -0.12", "In 40 (6 O) 3.69 -0.42 -0.02", "In 45 (6 O) 3.81 0.07 -0.10", "Zn 52 (4 O) 3.85 -0.11 -0.41", "In 19 (5 O) 3.91 0.10 -0.26"]}, "initial-state_shifts_in_r²SCAN_of_the_cell's_96_O": {"mean_change_from_the_perfect_film_of_the_13_within_4_Å_eV": -0.1, "greatest_eV": {"here": 0.82, "at_the_same_sites_in_the_perfect_film": 0.66}, "number_over_+0.8_eV": {"here": 1, "at_the_same_sites_in_the_perfect_film": 0}}, "rough_addition_to_the_shifts_beside_the_defect_if_it_were_alone,_with_no_background_or_free_carriers,_as_a_point_charge_in_the_film's_calculated_static_permittivity_eV": -0.18, "mean_seconds_for_one_hole_on_16_vCPUs,_with_the_last_two_starting_from_r²SCAN's_orbitals": {"the start in PBEsol": 264, "r²SCAN": 444, "LAK": 504, "HSE06": 2766}, "run_times": ["r²SCAN ground state, with core levels and field gradients, in VASP, 2 runs (168 to 169 atoms): 589 to 798 s each on 16 vCPUs (AMD EPYC, Intel Xeon).", "single points with a core hole in r²SCAN, then LAK, then HSE06, in VASP, 2 runs (169 atoms): 3,970 to 3,988 s each on 16 vCPUs (AMD EPYC).", "LAK ground state, with core levels and field gradients, in VASP (169 atoms): 737 s on 16 vCPUs (AMD EPYC).", "HSE06 ground state, with core levels and field gradients, in VASP (169 atoms): 2,695 s on 16 vCPUs (Intel Xeon)."]}